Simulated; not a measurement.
{"formula": "Rb3YF6", "space_group": "Fm-3m", "property": "surface energy and band edges", "of": {"face": "(1 0 0)", "termination": "half a plane of Rb, with F at 0.23 Å beneath it as cut"}, "method": {"name": "r²SCAN on a slab", "program": "dft"}, "notes": ["The cut leaves half of one plane on each side, and a face that ends in a whole plane can have very different values.", "The cut breaks 30.6 Rb–F (2.63 to 3.39 Å) bonds per nm², for the two new faces together.", "The slab is bare and stoichiometric. A learned potential (PET-OMat) chose its cut and starting positions, from which r²SCAN relaxed it, with its middle held.", "The remaining notes are on the crystal's structure and ground state.", "The gap of a halide in r²SCAN is typically 25 to 35% too narrow, by our tests."], "caution": "Some of these results are doubtful; see the notes after them.", "values": {"surface_energy_J_per_m2": null, "ionisation_energy_eV": null, "electron_affinity_eV": null}, "structure": {"cell": {"a": 9.566}, "sites": [["Rb", "4a", 0, 0, 0], ["Rb", "8c", 0.25, 0.25, 0.25], ["Y", "4b", 0.5, 0.5, 0.5], ["F", "24e", 0.2745, 0, 0]], "relaxed_in": "r²SCAN", "starting_structure": "a calculated one from the Materials Cloud three-dimensional crystals database, as copied in the data set Massive Atomic Diversity", "slab": {"atoms": 100, "thickness_A": 23.9, "surface_cell": {"a": 9.57, "b": 9.57, "gamma": 90.0}}}, "ground_state": {"method": "r²SCAN", "program": "dft", "energy_above_hull_meV_per_atom": 66, "magnetic_order": "none"}, "notes_on_the_results": {"notes": ["More than 3.5 Å below the face, neighbouring atoms move 1.0 Å against each other as the slab relaxes, so it may no longer be a piece of this crystal. So its figures are unreliable, and none is given as a value.", "The remaining notes are on the crystal's structure and ground state.", "Another structure of this formula, one built by analogy with a form of K₃YF₆, in space group P2_1/c, lies 57 meV per atom below the crystal."], "on_the_method": {"known_error": "None applies, since it gives no value."}}, "run_times": {"this_property": ["The learned potential PET-OMat, first guess at the structure, which DFT may not use (10 atoms): 11 s on 4 vCPUs (AMD EPYC).", "The learned potential PET-OMat, screening and relaxations of candidate slabs, 3 runs (at most 128 atoms): from 2.9 min (1 face) to 9.5 min (7 faces) on 16 vCPUs, summing to 16 min.", "r²SCAN relaxation in a fixed cell, 5 runs (cell with vacuum): from 20 s (60 atoms, 4 k-points, 4 steps) to 86 s (100 atoms, 4 k-points, 14 steps) on 16 vCPUs (AMD EPYC), summing to 3.5 min.", "r²SCAN single point, 5 runs (cell with vacuum): from 15 s (60 atoms, 9 k-points) to 41 s (100 atoms, 9 k-points) on 16 vCPUs, summing to 1.9 min.", "r²SCAN single point, 4 runs: from 8 s (20 atoms, 54 k-points) to 47 s (40 atoms, 4 k-points, cell with vacuum) on 4 vCPUs, summing to 74 s.", "r²SCAN single point with band energies, 2 runs (9 k-points, cell with vacuum): 45 s (60 atoms, bands at 14 k-points) and 81 s (100 atoms, bands at 12 k-points) on 16 vCPUs (AMD EPYC).", "r²SCAN single point with band energies (10 atoms, 3×3×3 k-mesh, bands at 1 k-point): 3 s on 4 vCPUs (AMD EPYC).", "HSE06 single point with band energies (10 atoms, 3×3×3 k-mesh, bands at 1 k-point): 7 s on 16 vCPUs (AMD EPYC).", "HSE06 single point (40 atoms, 4 k-points, cell with vacuum): 49 s on 16 vCPUs (Intel Xeon).", "Together these used 6.7 vCPU-hours.", "These runs were for 3 cuts of its faces together."]}}